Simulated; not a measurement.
{"material": "amorphous Al₅₁Ge₂₈Zr₂₁ oxide", "family": "optical oxide films and glasses", "design": {"base": "Al", "second": "Zr", "second_percent": 21, "third": "Ge", "third_percent": 28, "fourth": null, "fourth_percent": 0}, "nominal_atomic_percent": {"Al": 18.58, "Ge": 10.2, "O": 63.57, "Zr": 7.65}, "method": "One cell of this glass, which learned potentials quenched from the melt and DFT then relaxed. One cell's values scatter about the glass's. Springs kept the hot anions from pairing. So fast a quench leaves more disorder than a real glass has, and the composition may really crystallise or unmix. VASP then calculated the cells in r²SCAN+rVV10 at one k-point, without spin. A cell counts as relaxed if no force is over 0.15 eV/Å. A learned potential proposes how the ions follow a strain or a field, and directions in which it slides are pinned. That can leave one cell's modulus a fifth too high. The moduli are Voigt's averages, an upper bound. Neighbours are counted within 1.32 times the cation's usual distance to its three nearest anions, and their means are over the cations. The mean bond length averages each kind of bond's median. The formation energy is from the elements' crystals and molecules, whose runs had their own cutoff and k-meshes, with no correction. The electrons' responses are plain r²SCAN's. The spectrum is of independent electrons on a finer mesh, with the empty bands raised by HSE06's shift. Tauc's line is fitted where α is 30,000 to 200,000 per cm, and no gap is given where it ends well below the cells' lowest transitions. The index is at 633 nm, from ε∞ in a finite field, with that spectrum's dispersion.", "check_against_measurements": {"summary": "Against measurements on dense films and bulk glasses of oxides and oxynitrides, this method's mean error, and its root-mean-square error in a change, were: density 1% low and 5% (45 cases); Young's modulus 18% low and 21% (29 cases); index 1% high and 3% (34 cases); dielectric constant κ 3% low and 37% (76 cases); Tauc gap 13% low and 23% (31 cases, and 1 with no value). Over amorphous materials of all sorts, they were 1% high and 2% for 50 bond lengths, and 1% high and 13% for 53 coordination numbers. No formation energy or thermal conductivity was compared.", "properties": {"density": {"bar": "met", "least_change_taken_as_resolved": "12%"}, "Young's modulus": {"bar": "missed, with an error in a change of 21% (23% among films), against a bar of 11% and 64% for predicting no change", "least_change_taken_as_resolved": "26%"}, "refractive index": {"bar": "missed, with an error in a change of 4.1% among films, against a bar of 3.5% and 19% for predicting no change", "least_change_taken_as_resolved": "7%"}, "dielectric constant κ": {"bar": "missed, with an error in a change of 37% (45% among films), against a bar of 15% and 90% for predicting no change", "least_change_taken_as_resolved": "57%"}, "Tauc gap": {"bar": "missed, with an error in a change of 23%, against a bar of 9% and 39% for predicting no change", "least_change_taken_as_resolved": "26%"}, "mean bond length": {"bar": "missed, with an error in a change of 2.7% among films, against a bar of 2% and 22% for predicting no change", "least_change_taken_as_resolved": "4%"}, "mean coordination number": {"bar": "missed, with an error in a change of 13% (15% among films), against a bar of 10% and 69% for predicting no change", "least_change_taken_as_resolved": "17%"}}}, "atoms_in_the_cell": {"Al": 18, "Ge": 10, "O": 63, "Zr": 8}, "density_g_per_cm3": 4.172, "youngs_modulus_gpa": 129.439, "mean_coordination": 5.0, "mean_bond_length_angstrom": 1.896, "formation_energy_ev_per_atom": -2.87, "bulk_modulus_gpa": 103.054, "shear_modulus_gpa": 50.145, "failures": [], "structure_from_the_learned_potential": {"cubic_cell_side_angstrom": 10.562, "positions_angstrom": {"Al": [[7.704, 5.09, 2.298], [6.939, 7.497, 3.316], [9.174, 5.336, 7.895], [8.756, 6.419, 5.368], [3.697, 5.382, 9.064], [9.72, 1.91, 0.596], [1.51, 7.634, 8.75], [2.22, 7.117, 2.87], [8.599, 9.633, 5.301], [8.944, 6.165, 10.433], [7.31, 0.24, 7.98], [2.999, 9.633, 7.103], [0.211, 4.096, 2.598], [5.839, 0.97, 5.722], [2.881, 0.493, 2.711], [7.469, 3.45, 6.52], [10.18, 3.203, 5.713], [0.846, 7.47, 5.832]], "Ge": [[7.246, 3.518, 9.926], [0.476, 0.216, 4.87], [6.14, 8.423, 6.234], [4.943, 5.315, 6.192], [4.79, 6.247, 1.301], [9.734, 7.278, 2.713], [3.456, 10.057, 10.341], [2.107, 4.795, 4.726], [4.022, 8.724, 4.375], [2.493, 1.857, 6.164]], "O": [[9.995, 6.929, 6.988], [10.517, 8.387, 9.241], [2.906, 3.148, 4.985], [6.049, 1.794, 4.228], [9.572, 5.447, 2.207], [6.572, 9.094, 7.806], [5.519, 3.399, 9.935], [10.08, 0.215, 0.821], [7.952, 7.954, 5.892], [3.789, 2.066, 2.66], [2.246, 0.095, 5.874], [4.373, 9.1, 6.111], [7.866, 3.87, 8.328], [8.777, 10.215, 7.033], [3.038, 3.848, 9.696], [1.885, 8.293, 7.176], [9.257, 0.437, 4.323], [3.465, 10.465, 8.563], [10.242, 6.806, 4.417], [8.166, 6.657, 8.906], [4.326, 1.484, 6.527], [2.338, 2.491, 7.78], [7.805, 4.855, 0.453], [6.444, 6.565, 1.877], [8.103, 9.938, 9.513], [6.713, 10.013, 5.335], [7.718, 6.02, 3.904], [0.16, 2.517, 9.884], [1.824, 5.438, 3.065], [2.462, 7.939, 4.418], [0.579, 1.742, 5.862], [8.425, 8.446, 3.237], [9.34, 7.58, 0.896], [5.976, 3.99, 5.627], [4.424, 4.593, 1.934], [2.338, 10.275, 1.199], [8.244, 5.132, 6.381], [6.862, 3.644, 2.791], [8.56, 2.878, 5.202], [6.936, 1.703, 6.913], [2.067, 6.0, 8.882], [2.301, 8.623, 10.019], [10.125, 5.254, 9.5], [4.135, 10.144, 3.478], [10.415, 4.031, 7.236], [5.583, 7.873, 4.334], [1.754, 5.88, 5.989], [4.322, 4.572, 7.634], [7.294, 0.521, 2.101], [9.534, 2.754, 2.207], [3.749, 7.377, 2.106], [1.324, 0.587, 3.433], [0.799, 7.958, 2.255], [5.585, 6.798, 6.778], [8.0, 2.059, 0.011], [1.416, 3.441, 1.498], [5.051, 9.635, 0.365], [4.05, 5.278, 4.633], [6.006, 0.942, 9.085], [3.639, 1.432, 10.459], [10.524, 9.15, 5.367], [4.679, 6.27, 10.166], [0.436, 3.967, 4.37]], "Zr": [[3.233, 3.137, 1.017], [6.774, 0.108, 0.239], [5.038, 3.447, 3.733], [8.016, 1.838, 3.361], [4.338, 2.144, 8.664], [8.759, 8.421, 8.111], [0.464, 9.171, 0.548], [1.019, 3.898, 8.899]]}}, "structure_relaxed_by_dft": {"cubic_cell_side_angstrom": 10.55, "positions_angstrom": {"Al": [[7.71, 5.086, 2.296], [6.935, 7.493, 3.333], [9.162, 5.331, 7.889], [8.768, 6.409, 5.378], [3.704, 5.375, 9.05], [9.712, 1.916, 0.601], [1.502, 7.617, 8.753], [2.209, 7.11, 2.859], [8.581, 9.59, 5.244], [8.924, 6.176, 10.416], [7.317, 0.25, 7.957], [2.986, 9.612, 7.101], [0.226, 4.106, 2.583], [5.826, 0.961, 5.698], [2.87, 0.502, 2.714], [7.461, 3.442, 6.517], [10.17, 3.205, 5.705], [0.856, 7.463, 5.817]], "Ge": [[7.232, 3.516, 9.925], [0.472, 0.211, 4.875], [6.12, 8.405, 6.239], [4.933, 5.303, 6.184], [4.794, 6.26, 1.299], [9.716, 7.272, 2.721], [3.459, 10.043, 10.33], [2.11, 4.788, 4.712], [4.006, 8.704, 4.37], [2.491, 1.848, 6.157]], "O": [[9.98, 6.911, 6.968], [10.496, 8.353, 9.249], [2.917, 3.144, 4.982], [6.043, 1.794, 4.212], [9.568, 5.443, 2.204], [6.555, 9.096, 7.802], [5.502, 3.405, 9.93], [10.053, 0.223, 0.841], [7.927, 7.927, 5.89], [3.777, 2.071, 2.656], [2.231, 0.079, 5.871], [4.352, 9.073, 6.111], [7.858, 3.851, 8.321], [8.76, 10.189, 6.991], [3.044, 3.841, 9.677], [1.87, 8.275, 7.178], [9.248, 0.437, 4.313], [3.468, 10.451, 8.55], [10.243, 6.79, 4.414], [8.147, 6.645, 8.881], [4.322, 1.465, 6.514], [2.334, 2.483, 7.777], [7.794, 4.86, 0.452], [6.449, 6.576, 1.882], [8.123, 9.932, 9.487], [6.69, 9.989, 5.319], [7.734, 6.02, 3.897], [0.135, 2.5, 9.847], [1.817, 5.428, 3.041], [2.436, 7.924, 4.413], [0.579, 1.744, 5.869], [8.416, 8.463, 3.296], [9.286, 7.583, 0.917], [5.972, 3.981, 5.621], [4.427, 4.6, 1.922], [2.328, 10.273, 1.201], [8.233, 5.117, 6.371], [6.861, 3.645, 2.782], [8.552, 2.868, 5.199], [6.926, 1.696, 6.889], [2.07, 5.989, 8.886], [2.301, 8.611, 10.009], [10.111, 5.258, 9.498], [4.118, 10.143, 3.495], [10.407, 4.032, 7.228], [5.563, 7.839, 4.339], [1.767, 5.874, 5.986], [4.307, 4.547, 7.621], [7.285, 0.505, 2.11], [9.53, 2.762, 2.206], [3.743, 7.384, 2.112], [1.318, 0.608, 3.435], [0.794, 7.954, 2.246], [5.557, 6.782, 6.8], [7.985, 2.062, 0.037], [1.405, 3.465, 1.445], [5.06, 9.615, 0.365], [4.053, 5.276, 4.613], [6.025, 0.958, 9.075], [3.651, 1.426, 10.448], [10.511, 9.122, 5.35], [4.678, 6.281, 10.147], [0.445, 3.952, 4.357]], "Zr": [[3.237, 3.139, 1.009], [6.788, 0.1, 0.238], [5.033, 3.448, 3.72], [8.01, 1.837, 3.354], [4.337, 2.137, 8.65], [8.747, 8.418, 8.094], [0.469, 9.177, 0.553], [1.021, 3.892, 8.898]]}}, "run_times": ["melt and quench on the learned potential PET-MAD-S 1.6 (with VASP's single points, to correct its pressure), 6 runs (96 to 99 atoms): 5,191 to 9,229 s each on 4 vCPUs (AMD EPYC).", "r²SCAN+rVV10 relaxation in VASP, 6 runs (96 to 99 atoms): 444 to 2,348 s each on 16 vCPUs (AMD EPYC).", "r²SCAN response to a field in VASP, 4 runs (96 to 99 atoms): 1,039 to 2,196 s each on 16 vCPUs (AMD EPYC, Intel Xeon).", "r²SCAN+rVV10 force constants in VASP, 4 runs (96 to 99 atoms): 866 to 1,300 s each on 16 vCPUs (AMD EPYC).", "r²SCAN+rVV10 elastic constants in VASP, 6 runs (96 to 99 atoms): 1,178 to 1,959 s each on 16 vCPUs (AMD EPYC, Intel Xeon).", "HSE06 levels in VASP, 4 runs (96 to 99 atoms): 134 to 249 s each on 16 vCPUs (AMD EPYC, Intel Xeon).", "r²SCAN optical spectrum in VASP, 4 runs (96 to 99 atoms): 664 to 1,166 s each on 16 vCPUs (AMD EPYC, Intel Xeon)."]}